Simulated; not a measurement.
{"formula": "La6Co2Ir", "space_group": "P-31m", "property": "Mössbauer parameters", "of": {"nucleus": "193Ir"}, "method": {"name": "r²SCAN+rVV10", "program": "dft", "known_error": "These runs use the DFT code's usual PAW data, as the ground state did."}, "notes": ["The hyperfine field rests on the calculated magnetic order, leaves out its orbital and dipolar parts, which can be as large, and isn't given as a value. It has hardly been tested at this nucleus, and may be several times off.", "Spin–orbit coupling is left out, which can move the gradients at and beside Ir. In our tests it moved some heavy elements' by next to nothing, and Bi's in Bi₂Se₃ by over half.", "The gradients are those of the magnetic state, whose order, uneven filling of the orbitals or slight distortion can give a site a gradient or an asymmetry that the structure's symmetry forbids.", "The remaining notes are on the crystal's structure and ground state.", "r²SCAN puts the magnetic metals Cr, Fe and Co too low in energy beside many of their compounds, so one that has been made can seem unstable, most of all where that element is among its competing phases."], "caution": "The crystal's structure or ground state is in some doubt; see the notes after the results.", "values": {"sites": {"Ir": {"isomer_shift_mm_per_s": 3.94, "quadrupole_splitting_mm_per_s": -0.71, "Vzz_1e21_V_per_m2": -4.63, "asymmetry": 0, "Vzz_axis": "along c", "contact_hyperfine_field_T": null}}}, "structure": {"cell": {"a": 7.095, "c": 6.557}, "sites": [["La", "6k", 0.3433, 0, 0.2244], ["Co", "2c", "1/3", "2/3", 0], ["Ir", "1a", 0, 0, 0]], "relaxed_in": "r²SCAN+rVV10", "starting_structure": "a calculated one from the Alexandria database"}, "ground_state": {"method": "r²SCAN+rVV10", "program": "dft", "energy_above_hull_meV_per_atom": 118, "magnetic_order": "ferromagnetic", "kind_of_order_is_decided_in_this_method": false}, "notes_on_the_results": {"notes": ["The parameters are for atoms at rest. Velocities are for the γ ray of 73 keV. The splitting has the sign of eQVzz, for the ground level's tabulated quadrupole moment Q of +751 mb (Stone, IAEA, INDC(NDS)-0833, 2021).", "At Ir the calculation gives a contact hyperfine field of +3.8 T, counted as positive along the crystal's net spin moment.", "By Löwdin's projections in the DFT code, Ir's d orbitals hold 8.10 electrons, and dxy + dx²−y² − (dxz + dyz)/2 − dz² is −0.04, with z along the axis of Vzz. These counts move charge from anions to cations, so they compare only between sites with like neighbours, and to about 0.03 electron. A positive imbalance makes Vzz more positive, but uneven p orbitals, which aren't counted, often outweigh it.", "The isomer shift is against Ir metal, from the density at the nucleus by a straight line that is fitted to the measured shifts of 7 sites. So few sites make the known error itself unsure, and five of them are complex ions, which we calculated in salts of our own choice.", "The remaining notes are on the crystal's structure and ground state.", "The magnetic order is undecided, since no order with opposed spins was tried. DFT often gives a metal weak moments that the real one lacks, so this one's may not be real."]}, "run_times": {"this_property": ["r²SCAN+rVV10 single point with electric field gradients (9 atoms, 1,872 k-points, spin-polarised): 6.7 min on 16 vCPUs (Intel Xeon).", "r²SCAN+rVV10 single point with electric field gradients on a coarser k-mesh as a check (9 atoms, 768 k-points, spin-polarised): 15 min on 4 vCPUs (Intel Xeon).", "r²SCAN+rVV10 single point, 2 runs (9 atoms, 392 k-points, spin-polarised): 53 to 70 s each on 16 vCPUs (AMD EPYC).", "Together these used 3.4 vCPU-hours."]}}